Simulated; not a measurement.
{"formula": "BiPSe4", "space_group": "C2/c", "property": "orbital make-up of the electronic states", "method": {"name": "r²SCAN+rVV10, with Löwdin's projections of the states", "program": "our DFT code", "known_error": "In our tests on 61 crystals, our DFT code and VASP agreed within 0.05 eV on a centre and 1 point on a share nine times in ten, but another choice of orbitals often changes a share by 10 to 60% of itself, and typically moves a centre by 0.1 eV, or by 0.3 for an early metal's d and 0.7 for a metal's p."}, "notes": ["Our DFT code projects the states on free atoms' orbitals, made orthogonal by Löwdin's method, and our own script averages over energy, so counts and shares are approximate.", "A shell's centre is the mean energy of the middle 80% of its filled states, over all its element's atoms, and its marks are the means around their 10% and 90% points. Its count includes its share of the bonds, so a formally empty shell has one too.", "Energies are from the valence-band top, and states are counted down to −17 eV. A shell may have gaps between its marks, so its centre is a mean and needn't be a level. Weight in a distant band can pull a mark far out, and the centre too.", "The shares of the highest filled and the lowest empty state are means over any states that are degenerate with them. Those within 0.3 eV can differ, since a flatter band nearby can outweigh that state.", "The rest of the states lies in shells that aren't named, such as most elements' outer s, or in no orbital, as between the atoms.", "These states are calculated without spin–orbit coupling, which would split Bi 6p and Se 4p.", "The remaining notes are on the crystal's structure and ground state.", "Without spin–orbit coupling, the gap in r²SCAN+rVV10 of a compound of Pb, Bi or Po can be far wider than the real one, as it is in PbTe and Bi₂Te₃.", "With spin–orbit coupling a gap in r²SCAN+rVV10 is usually too narrow, so it needn't be nearer the real one than the gap without."], "structure": {"cell": {"a": 6.839, "b": 12.096, "c": 9.357, "beta": 109.14}, "sites": [["Bi", "4e", 0, 0.1587, 0.25], ["P", "4e", 0, 0.6085, 0.25], ["Se", "8f", 0.0682, 0.2874, 0.5789], ["Se", "8f", 0.2236, 0.0018, 0.1525]], "relaxed_in": "r²SCAN+rVV10", "starting_structure": "a calculated one from the Alexandria database"}, "values": {"filled_shells": {"Bi 6s": {"electrons_per_atom": 2.0, "centre_eV": -10.44, "lower_mark_eV": -13.3, "upper_mark_eV": -4.3}, "Bi 6p": {"electrons_per_atom": 2.3, "centre_eV": null, "lower_mark_eV": null, "upper_mark_eV": -1.5}, "P 3p": {"electrons_per_atom": 2.9, "centre_eV": null, "lower_mark_eV": null, "upper_mark_eV": -3.5}, "Se 4p": {"electrons_per_atom": 4.4, "centre_eV": -2.26, "lower_mark_eV": -6.1, "upper_mark_eV": -0.4}}, "shares_within_0.3_eV_of_the_valence_band_top_percent": {"Se 4p": 94, "Bi 6s": 2, "Bi 6p": 1, "P 3p": 1, "the rest": 2}, "shares_within_0.3_eV_of_the_conduction_band_bottom_percent": {"Bi 6p": 41, "Se 4p": 30, "P 3p": 9, "the rest": 20}, "shares_of_the_highest_filled_state_percent": {"Se 4p": 92, "Bi 6s": 5, "the rest": 3}, "shares_of_the_lowest_empty_state_percent": {"Bi 6p": 40, "Se 4p": 30, "P 3p": 8, "the rest": 22}}, "ground_state": {"method": "r²SCAN+rVV10", "program": "our DFT code", "energy_above_hull_meV_per_atom": 133, "magnetic_order": "none"}, "notes_on_the_results": {"notes": ["Part of Bi 6p lies far down, among the s bands, which pull its lower mark down to −10.3 eV, and can pull its centre too, which comes out at −3.55 eV, so neither is given as a value.", "Part of P 3p lies far down, among the s bands, which pull its lower mark down to −13.2 eV, and can pull its centre too, which comes out at −6.63 eV, so neither is given as a value."]}, "run_times": {"this_property": ["Our DFT code, r²SCAN+rVV10 single point with density of states (12 atoms, 100 k-points, 700-point k-mesh for the density of states): 46 s on 16 vCPUs (AMD EPYC)."]}}